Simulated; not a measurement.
{"material": "amorphous SiO₂/largely crystalline HfO₂ with an oxide layer of 50% Li and 50% Lu", "family": "dipole layers between amorphous silica and largely crystalline hafnia", "design": {"dopant": "Li", "codopant": "Lu", "share": 50}, "added_cations_1e14_per_cm2": {"Li": 3.63, "Lu": 3.63}, "method": "Learned potentials made this structure. NEP89 quenched the two films, and PET-MAD relaxed them, and then, with every mass set to 25 u, melted the middle of the stack at 5000 K, held it at 3200 K for 4.5 ps, cooled it to 1400 K in 9 ps and then to 100 K, and relaxed it. r²SCAN at 500 eV (PAW, Γ point, dipole correction) then relaxed it for up to 12 steps, towards 0.12 eV/Å. Atoms tagged 0 stayed where the potentials put them, and those tagged 2 moved as one body. The undoped stacks' and crystalline oxides' values were calculated beforehand in the DFT code, with the same PAW files. A threshold shift is the vacuum step of a blank, which is the same stack with a layer of HfO₂, less this stack's.", "check_against_measurements": "This method missed its check: for six elements, differences between mean shifts were 0.32 V off, where 0.25 was allowed and predicting no change gives 0.44. That supports a large change's direction, and not its size. The other quantities are unchecked. No measured shift was compared for Li. No measured shift was compared for Lu.", "limits": "There is no silicon channel, gate metal or fixed charge, and the layer was put at the interface by hand. The potentials have no explicit long-range electrostatics. PET-MAD's energies favour large dipoles more than r²SCAN's do, so it probably exaggerates differences between layers. The slab's free faces can set its gap. The melt's height is fixed by an assumed volume for each oxide, which the added thickness mostly repeats.", "note": "This is one small glass. Its step scatters from glass to glass by 0.6 to 1.2 V, depending on the layer, so only the mean of many is a prediction. A state's shares are as the DFT code divides it among the atoms, and another division would give other shares.", "zero_of_the_shifts": "The blank only adds HfO₂ to HfO₂, which should shift nothing, yet its vacuum step lies 0.26 ± 0.05 V from that of the stack with no layer, for an unknown cause. So the zero of these shifts is unsure by about that much, and those from the blank were mostly more negative than the measured ones.", "threshold_shift_of_all_cells_V": {"mean": -0.632, "standard_error": 0.084, "cells": 128, "mean_from_the_stack_with_no_layer": -0.367}, "r2SCAN": {"vacuum_step_hafnia_less_silica_eV": -1.452, "slab_gap_eV": 3.653, "highest_filled_state_shares": {"O": 0.89, "Si": 0.02, "Hf": 0.01, "Lu": 0.07, "Li": 0.01}, "lowest_empty_state_shares": {"O": 0.51, "Si": 0.46, "Hf": 0.0, "Lu": 0.02, "Li": 0.01}, "threshold_shift_V": 0.704, "largest_force_left_eV_per_angstrom": 0.111, "dopants": {"Li": {"effective_coordination_number": 3.67, "oxygen_bond_angstrom": 1.983, "share_of_its_oxygens_on_Si": 0.71, "share_of_its_oxygens_on_Hf": 0.35}, "Lu": {"effective_coordination_number": 5.04, "oxygen_bond_angstrom": 2.19, "share_of_its_oxygens_on_Si": 0.67, "share_of_its_oxygens_on_Hf": 0.39}}, "Si_O_Si_bridges": 41, "oxygens_on_one_Si": 14, "O_O_bonds": 0}, "structure_from_the_learned_potentials": {"cell_angstrom": [10.5, 10.5, 28.0], "elements": "O Si Si O Si Si O O O O O O O O Si Si O Si O O Si O Si O O O O O O O O O Si Si Si Si O Si O O O O O O O O O Si Si Si O O Si O Si Si Si O O Si O Si O O O O O O O O Si O O O O Hf O Hf Hf O O Hf O O Hf O O O O O O O O O Hf O O O O Hf Hf O Hf Hf Hf O O Hf O Hf O O Hf Hf Hf O Hf O Hf Hf O Hf O O O O O O O O O O O O Hf O O Hf O O Hf Hf O O O O O Lu Li Li Li Lu O O O O Lu Lu Li O", "tags": "0011110101001001111010101000011110000011100111111000010001011110000010012121122121112112222211121212122112222122222112121111111221211112222112121111111111111111", "positions_angstrom": [[3.792, 8.636, 7.635], [7.759, 6.128, 5.902], [9.344, 1.156, 9.388], [1.783, 1.385, 12.171], [0.086, 8.684, 8.927], [1.894, 7.791, 11.373], [2.529, 9.743, 5.706], [3.475, 7.256, 11.399], [0.84, 8.974, 7.509], [9.573, 7.451, 8.822], [9.82, 1.981, 8.037], [0.315, 0.647, 6.017], [1.291, 8.288, 9.936], [5.934, 2.507, 5.611], [5.158, 8.145, 8.376], [4.499, 3.811, 13.858], [8.311, 3.71, 12.612], [3.124, 1.198, 9.107], [4.39, 3.666, 12.153], [5.305, 6.587, 7.994], [9.6, 6.759, 14.518], [7.894, 6.068, 7.513], [5.106, 7.408, 11.351], [7.062, 10.428, 5.566], [5.984, 3.185, 10.038], [6.581, 5.103, 5.454], [7.075, 1.338, 7.764], [5.059, 8.904, 5.328], [7.426, 7.683, 5.493], [5.332, 8.263, 9.958], [7.613, 9.746, 14.45], [4.038, 2.577, 14.863], [5.085, 4.367, 10.871], [0.003, 4.905, 6.041], [1.467, 10.311, 6.79], [2.9, 5.617, 5.835], [6.392, 8.9, 7.633], [5.436, 4.038, 5.919], [10.236, 1.871, 10.548], [5.728, 5.835, 11.283], [7.743, 1.447, 9.928], [0.161, 3.307, 5.887], [8.515, 2.015, 5.715], [4.0, 4.85, 9.758], [8.327, 7.026, 15.533], [1.006, 3.875, 11.735], [2.338, 2.432, 9.847], [7.332, 2.914, 13.625], [6.244, 1.843, 9.058], [7.073, 1.446, 6.145], [10.377, 5.223, 7.64], [4.625, 1.343, 8.343], [3.629, 8.592, 5.999], [8.938, 5.111, 9.905], [6.535, 8.962, 5.994], [9.963, 1.967, 6.417], [4.356, 5.309, 8.258], [10.242, 5.267, 14.316], [9.2, 5.596, 5.32], [1.187, 2.466, 11.044], [3.335, 0.156, 10.38], [2.759, 0.065, 11.93], [9.743, 10.075, 9.301], [1.372, 5.433, 5.367], [4.016, 4.548, 5.248], [2.956, 5.472, 7.46], [5.168, 4.098, 7.534], [2.117, 0.875, 7.864], [6.145, 8.884, 17.18], [3.246, 7.139, 5.427], [9.157, 5.873, 8.492], [8.031, 2.276, 15.036], [4.272, 7.449, 22.752], [9.014, 7.08, 13.05], [0.774, 10.263, 22.707], [4.314, 2.457, 17.09], [4.274, 9.223, 19.155], [0.774, 3.643, 21.217], [4.274, 8.895, 21.23], [0.756, 4.147, 18.998], [6.026, 5.058, 20.736], [2.699, 5.185, 18.607], [9.813, 6.994, 18.001], [4.273, 1.145, 18.627], [4.273, 3.642, 21.22], [6.053, 1.273, 16.87], [3.389, 4.982, 14.084], [6.025, 10.308, 20.746], [0.773, 5.009, 22.692], [7.771, 10.263, 22.707], [7.776, 5.01, 22.692], [2.524, 5.057, 20.736], [7.721, 3.844, 19.073], [9.458, 3.913, 17.139], [2.568, 10.438, 18.546], [7.771, 2.205, 22.748], [9.441, 9.41, 16.864], [7.771, 7.45, 22.751], [9.526, 1.42, 16.98], [6.022, 6.305, 22.322], [7.914, 7.951, 17.277], [4.271, 2.203, 22.75], [0.774, 8.897, 21.233], [0.812, 8.062, 17.074], [7.689, 2.58, 17.242], [2.524, 2.528, 20.935], [9.524, 7.782, 20.941], [7.773, 8.896, 21.231], [9.522, 10.309, 20.751], [5.9, 5.082, 18.639], [6.022, 7.782, 20.94], [2.522, 10.309, 20.748], [9.522, 6.304, 22.322], [9.522, 1.062, 22.332], [2.523, 6.305, 22.322], [0.722, 9.163, 19.014], [9.334, 5.193, 18.633], [0.773, 2.205, 22.747], [9.551, 0.069, 18.658], [6.022, 1.058, 22.329], [2.639, 3.862, 17.107], [9.064, 0.344, 15.229], [1.931, 9.207, 12.18], [4.252, 3.792, 19.081], [1.017, 3.009, 15.334], [5.975, 3.827, 17.064], [7.754, 1.157, 18.73], [9.522, 2.53, 20.937], [4.277, 10.261, 22.704], [7.456, 6.283, 18.31], [4.274, 5.009, 22.693], [4.361, 6.3, 18.327], [2.498, 1.288, 16.788], [2.531, 9.066, 17.088], [6.0, 10.39, 18.536], [9.524, 5.057, 20.735], [6.021, 2.53, 20.936], [7.772, 3.644, 21.218], [2.524, 7.783, 20.94], [0.407, 7.529, 15.183], [0.752, 2.7, 17.324], [2.523, 1.06, 22.33], [7.91, 9.135, 19.086], [0.773, 7.449, 22.751], [0.284, 0.258, 14.487], [1.769, 6.285, 17.194], [5.809, 8.294, 12.495], [2.085, 1.343, 14.601], [4.302, 8.085, 17.655], [7.44, 7.85, 13.671], [8.044, 3.267, 10.804], [9.778, 5.291, 12.016], [6.106, 3.962, 14.081], [0.818, 1.224, 18.772], [6.664, 1.637, 12.875], [1.1, 6.554, 11.954], [5.91, 10.304, 13.361], [1.629, 5.089, 15.273], [2.396, 5.15, 12.139], [3.779, 0.208, 13.173]]}, "structure_after_r2SCAN": {"cell_angstrom": [10.5, 10.5, 28.0], "elements": "O Si Si O Si Si O O O O O O O O Si Si O Si O O Si O Si O O O O O O O O O Si Si Si Si O Si O O O O O O O O O Si Si Si O O Si O Si Si Si O O Si O Si O O O O O O O O Si O O O O Hf O Hf Hf O O Hf O O Hf O O O O O O O O O Hf O O O O Hf Hf O Hf Hf Hf O O Hf O Hf O O Hf Hf Hf O Hf O Hf Hf O Hf O O O O O O O O O O O O Hf O O Hf O O Hf Hf O O O O O Lu Li Li Li Lu O O O O Lu Lu Li O", "tags": "0011110101001001111010101000011110000011100111111000010001011110000010012121122121112112222211121212122112222122222112121111111221211112222112121111111111111111", "positions_angstrom": [[3.792, 8.636, 7.635], [7.759, 6.128, 5.902], [9.326, 1.15, 9.376], [1.755, 1.377, 12.039], [0.069, 8.685, 8.918], [1.882, 7.779, 11.344], [2.529, 9.743, 5.706], [3.446, 7.22, 11.286], [0.84, 8.974, 7.509], [9.57, 7.435, 8.845], [9.82, 1.981, 8.037], [0.315, 0.647, 6.017], [1.27, 8.283, 9.922], [5.934, 2.507, 5.611], [5.158, 8.145, 8.376], [4.469, 3.936, 13.652], [8.237, 3.717, 12.338], [3.134, 1.203, 9.076], [4.32, 3.646, 12.001], [5.305, 6.587, 7.994], [9.468, 6.914, 14.169], [7.894, 6.068, 7.513], [5.068, 7.415, 11.317], [7.062, 10.428, 5.566], [6.005, 3.231, 9.962], [6.581, 5.103, 5.454], [7.075, 1.338, 7.764], [5.059, 8.904, 5.328], [7.426, 7.683, 5.493], [5.34, 8.29, 9.951], [7.672, 9.816, 14.165], [3.977, 2.725, 14.634], [5.095, 4.382, 10.796], [0.003, 4.905, 6.041], [1.467, 10.311, 6.79], [2.9, 5.617, 5.835], [6.392, 8.9, 7.633], [5.436, 4.038, 5.919], [10.239, 1.878, 10.503], [5.715, 5.854, 11.23], [7.74, 1.462, 9.915], [0.161, 3.307, 5.887], [8.515, 2.015, 5.715], [3.964, 4.857, 9.737], [8.163, 7.187, 15.129], [1.03, 3.897, 11.625], [2.361, 2.458, 9.779], [7.228, 2.981, 13.345], [6.236, 1.837, 9.05], [7.073, 1.446, 6.145], [10.377, 5.223, 7.64], [4.625, 1.343, 8.343], [3.629, 8.592, 5.999], [8.893, 5.044, 9.836], [6.535, 8.962, 5.994], [9.963, 1.967, 6.417], [4.356, 5.309, 8.258], [10.076, 5.401, 14.122], [9.2, 5.596, 5.32], [1.19, 2.485, 10.94], [3.315, 0.129, 10.321], [2.726, 0.054, 11.853], [9.721, 10.066, 9.289], [1.372, 5.433, 5.367], [4.016, 4.548, 5.248], [2.956, 5.472, 7.46], [5.168, 4.098, 7.534], [2.117, 0.875, 7.864], [6.008, 9.104, 16.692], [3.246, 7.139, 5.427], [9.157, 5.873, 8.492], [7.96, 2.387, 14.725], [4.136, 7.663, 22.312], [8.923, 7.138, 12.667], [0.638, 10.477, 22.267], [4.199, 2.691, 16.808], [4.142, 9.4, 18.702], [0.638, 3.857, 20.777], [4.138, 9.109, 20.79], [0.632, 4.379, 18.566], [5.89, 5.272, 20.295], [2.574, 5.434, 18.17], [9.698, 7.201, 17.553], [4.166, 1.345, 18.3], [4.137, 3.856, 20.779], [5.9, 1.462, 16.483], [3.427, 5.16, 13.829], [5.89, 10.522, 20.305], [0.637, 5.223, 22.252], [7.635, 10.476, 22.266], [7.64, 5.224, 22.252], [2.388, 5.271, 20.296], [7.589, 4.064, 18.648], [9.323, 4.106, 16.734], [2.442, 10.645, 18.144], [7.635, 2.419, 22.308], [9.34, 9.607, 16.481], [7.635, 7.664, 22.31], [9.445, 1.615, 16.614], [5.886, 6.519, 21.882], [7.78, 8.174, 16.83], [4.135, 2.417, 22.31], [0.638, 9.111, 20.792], [0.69, 8.292, 16.625], [7.572, 2.772, 16.849], [2.388, 2.742, 20.494], [9.388, 7.996, 20.5], [7.637, 9.11, 20.791], [9.386, 10.523, 20.31], [5.783, 5.314, 18.205], [5.886, 7.996, 20.499], [2.387, 10.523, 20.307], [9.386, 6.518, 21.882], [9.386, 1.275, 21.891], [2.387, 6.518, 21.882], [0.612, 9.364, 18.585], [9.198, 5.414, 18.194], [0.637, 2.419, 22.306], [9.438, 0.275, 18.251], [5.887, 1.272, 21.889], [2.524, 4.11, 16.694], [9.059, 0.506, 14.876], [1.946, 9.185, 12.153], [4.124, 4.015, 18.648], [0.936, 3.179, 14.97], [5.863, 4.026, 16.67], [7.633, 1.356, 18.315], [9.386, 2.744, 20.496], [4.141, 10.475, 22.264], [7.334, 6.504, 17.864], [4.138, 5.222, 22.252], [4.245, 6.516, 17.865], [2.377, 1.533, 16.522], [2.395, 9.328, 16.625], [5.869, 10.577, 18.104], [9.388, 5.271, 20.294], [5.885, 2.743, 20.496], [7.636, 3.858, 20.777], [2.388, 7.997, 20.5], [0.234, 7.772, 14.761], [0.619, 2.912, 16.954], [2.387, 1.274, 21.89], [7.753, 9.336, 18.646], [0.637, 7.663, 22.311], [0.301, 0.349, 14.226], [1.667, 6.532, 16.754], [5.681, 8.32, 12.495], [2.054, 1.488, 14.36], [4.157, 8.304, 17.155], [7.385, 7.944, 13.342], [8.032, 3.412, 10.522], [9.761, 5.267, 11.878], [6.08, 4.089, 13.823], [0.679, 1.444, 18.422], [6.487, 1.693, 12.69], [1.119, 6.539, 11.96], [5.825, 10.369, 13.372], [1.572, 5.264, 14.883], [2.469, 5.172, 11.831], [3.711, 0.268, 13.108]]}, "run_times": ["melt and quench of 2 cells with the learned potential PET-MAD, 64 runs (160 atoms): 1,886 to 5,383 s each on 4 vCPUs (AMD EPYC, Intel Xeon).", "r²SCAN relaxation, 128 runs (160 atoms): 102 to 1,441 s each on 16 vCPUs (AMD EPYC, Intel Xeon).", "HSE06 single point, 4 runs (160 atoms): 375 to 519 s each on 16 vCPUs (AMD EPYC)."]}